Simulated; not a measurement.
{"formula": "MgNiIrSn", "space_group": "I-4m2", "property": "Bader charges", "method": {"name": "r²SCAN, with Bader's analysis of the density", "program": "our DFT code", "known_error": "In our tests on over 100 crystals, our DFT code's and VASP's mean charges of an element differed by 0.01 e in the median, and by about 0.3 e at most, in perchlorates, where our DFT code's match a calculation with all the electrons."}, "notes": ["A Bader charge is not an oxidation state: in a salt it's usually smaller, and in an alloy it also counts how the atoms share the space.", "Our own script averages the atoms' charges, and gives any maximum of the density on a bond between two like atoms of a non-metal or metalloid to those atoms.", "Electrons between the atoms, as in an electride, count as an atom's unless the density has a maximum there.", "The values leave out spin–orbit coupling."], "structure": {"cell": {"a": 4.143, "c": 7.066}, "sites": [["Mg", "2a", 0, 0, 0], ["Ni", "2c", 0, 0.5, 0.25], ["Ir", "2d", 0, 0.5, 0.75], ["Sn", "2b", 0, 0, 0.5]], "relaxed_in": "r²SCAN", "starting_structure": "a calculated one from the Alexandria database"}, "values": {"mean_charges_e": {"Mg": 1.62, "Ni": -0.35, "Ir": -1.7, "Sn": 0.43}, "mean_basin_volumes_Å3": {"Mg": 5.1, "Ni": 14.4, "Ir": 24.0, "Sn": 17.2}}, "ground_state": {"method": "r²SCAN", "program": "our DFT code", "energy_above_hull_meV_per_atom": 51, "magnetic_order": "none"}, "run_times": {"this_property": ["Our DFT code, r²SCAN single point with Bader charges (4 atoms, 3,456 k-points): 28 s on 4 vCPUs (Intel Xeon)."]}}